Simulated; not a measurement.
{"formula": "Y2ScP2", "space_group": "P4/mbm", "property": "plasma frequency and Fermi velocity", "method": {"name": "r²SCAN", "program": "The DFT code and BoltzTraP2 26.3.1", "known_error": "In our tests on 28 metals, its plasma frequencies missed the measured ones by 13% in the median and were mostly too high, most of all in the magnets Fe and FeSn, at 1.7 and 2.6 times the measured."}, "notes": ["BoltzTraP2 interpolated the bands from 255 irreducible k-points. The sums over the Fermi surface are at 300 K, without spin–orbit coupling. The plasma frequency is Drude's, unscreened. All electrons are taken to have one mean free path λ, which isn't calculated. Correlations that make electrons heavier are left out."], "caution": "The crystal's structure or ground state is in some doubt; see the notes after the results.", "values": {"plasma_frequency_eV": 2.85, "rms_fermi_velocity_1e5_m_per_s": 2.94, "resistivity_times_mean_free_path_1e-16_ohm_m2": 19.0, "lowest_plasma_frequency_eV": 2.79, "highest_plasma_frequency_eV": 2.98, "resistivity_times_mean_free_path_along_best_axis_1e-16_ohm_m2": 15.8, "resistivity_times_mean_free_path_along_worst_axis_1e-16_ohm_m2": 21.1}, "structure": {"cell": {"a": 7.371, "c": 3.9}, "sites": [["Y", "4g", 0.1552, 0.6552, 0], ["Sc", "2b", 0, 0, 0.5], ["P", "4h", 0.3445, 0.8445, 0.5]], "relaxed_in": "r²SCAN", "starting_structure": "a calculated one from the Alexandria database"}, "ground_state": {"method": "r²SCAN", "program": "dft", "energy_above_hull_meV_per_atom": 71, "magnetic_order": "none", "kind_of_order_is_decided_in_this_method": false}, "notes_on_the_results": {"notes": ["The plasma frequency is 2.79 eV in the ab plane and 2.98 along c, with a root mean square of 2.85. On their own k-mesh, these sums have 0.76 states per eV and atom at the Fermi level.", "The resistivity times λ is 21.1 × 10⁻¹⁶ Ω m² in the ab plane and 15.8 along c, with a harmonic mean of 19.0.", "The remaining notes are on the crystal's structure and ground state.", "The magnetic order is undecided, since the lowest states are too close to rank with confidence."]}, "run_times": {"this_property": ["r²SCAN single point with band energies (10 atoms, 216 k-points, bands at 48 k-points): 18 s on 4 vCPUs (AMD EPYC).", "r²SCAN single point with band energies, 4 runs (10 atoms, 216 k-points): from 9 s (bands at 110 k-points) to 14 s (bands at 320 k-points) on 16 vCPUs (AMD EPYC), summing to 45 s.", "BoltzTraP2, band interpolation and Boltzmann transport, 3 runs (10 atoms, 4 bands): from 3 s (48 irreducible k-points) to 4 s (255 irreducible k-points) on 4 vCPUs (AMD EPYC), summing to 10 s.", "Together these used 14 vCPU-minutes."]}}